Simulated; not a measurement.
{"formula": "Bi2Ga2Al2O9", "space_group": "Pbam", "property": "large polarons", "method": {"name": "r²SCAN, by Fröhlich's model and Feynman's solution of it, from the band masses, the Born charges and the vibrations at Γ", "program": "dft", "known_error": "In our tests on six simple semiconductors and halides, the electrons' coupling lay within 20% of the value that follows from measurements in five (listed by Devreese, arXiv:cond-mat/0004497) and was half of it in CuCl (whose measured phonon we took from memory), and holes, edges of d or f bands and compounds of Pb, Bi or Po weren't tested."}, "notes": ["Spin–orbit coupling is left out. Where an edge is made of the levels of Bi, other than s levels, it can change that carrier's mass severalfold, and the other values change with the mass.", "Masses are in electron masses, at the polar phonons' energy from each band edge, and α is the Fröhlich coupling. The model leaves out short-range forces, which can trap a carrier whatever its α.", "Here k is in the reciprocal vectors of the cell that is given.", "The remaining notes are on the crystal's structure and ground state.", "With spin–orbit coupling a gap in r²SCAN is usually too narrow, so it needn't be nearer the real one than the gap without."], "caution": "Some of these results are doubtful; see the notes after them.", "values": {"electron_frohlich_coupling": null, "electron_polaron_binding_meV": null, "electron_polaron_mass_m_e": null, "hole_frohlich_coupling": null, "hole_polaron_binding_meV": null, "hole_polaron_mass_m_e": null, "mean_longitudinal_polar_phonon_meV": null}, "structure": {"cell": {"a": 7.866, "b": 8.198, "c": 5.763}, "sites": [["Bi", "4g", 0.1695, 0.3347, 0], ["Ga", "4h", 0.1527, 0.6648, 0.5], ["Al", "4e", 0, 0, 0.2578], ["O", "2d", 0, 0.5, 0.5], ["O", "4g", 0.1407, 0.0715, 0], ["O", "4h", 0.1284, 0.0893, 0.5], ["O", "8i", 0.1294, 0.8001, 0.2438]], "relaxed_in": "r²SCAN", "starting_structure": "a calculated one from the Materials Project"}, "ground_state": {"method": "r²SCAN", "program": "dft", "energy_above_hull_meV_per_atom": 0, "magnetic_order": "none"}, "notes_on_the_results": {"notes": ["A vibration at Γ is imaginary, at 38i cm⁻¹, so the crystal would distort. That vibration's kinetic energy is 59% O and 32% Bi.", "ε∞ is 4.16. What follows is for the undistorted crystal, and leaves out any vibration that stays imaginary with the long wave's own field. By the others, 1/ε∞ − 1/ε₀, as a mean over directions, is 0.198. The longitudinal polar modes that screen most lie between 10 and 96 meV. One mean stands for them only roughly. Of all this, only ε∞ counts as a value.", "Electrons, at the zone-boundary point k = (0, 0, 0.5): the conductivity mass is 0.61, and α uses ⟨√m⟩² = 0.64. Summed over the polar modes, α is 3.04, and with a mean phonon of 44 meV the length √(ħ/2mω) is 11.6 Å. The polaron is bound by 141 meV, and its mass is 1.2. None of these numbers for the electrons counts as a value, since the crystal would distort.", "Holes, at the zone-boundary point k = (0, 0, 0.5): the conductivity mass is 2.2, and α uses ⟨√m⟩² = 2.7. Summed over the polar modes, α is 6.42, and with a mean phonon of 44 meV the length √(ħ/2mω) is 5.7 Å. The polaron is bound by 318 meV, and its mass is 66. With the band's anisotropy, the coupling is taken to add to the polaron's mass as α = 7.95 would in a round band. By direction and band, the masses run from about 0.98 to 5.6 or more, so one mass stands for them only roughly. The polaron's binding and mass are unsure, since so strongly coupled a carrier may well trap itself and hop, which a large polaron's model doesn't describe. Another valley at a point near k = (0.42, 0, 0), 0.10 eV further from the gap, is left out. None of these numbers for the holes counts as a value, since the crystal would distort.", "The remaining notes are on the crystal's structure and ground state.", "Learned potentials relaxed some other structures of this formula and put them higher, and DFT didn't calculate them, so one may still be lower.", "Without spin–orbit coupling, a wide gap in r²SCAN of an oxide of Bi is typically within about 10% of the measured edge of absorption."]}, "run_times": {"this_property": ["r²SCAN DFPT Γ-point phonons, permittivity and Born charges with their ground state (30 atoms, 24 k-points, further k-points of its own for the field's response): 1.8 min on 16 vCPUs (Intel Xeon).", "r²SCAN DFPT Γ-point phonons with their ground state (30 atoms, 120 k-points): 3.4 min on 16 vCPUs (Intel Xeon).", "r²SCAN single point with band energies, 3 runs (30 atoms, 24 k-points): from 14 s (bands at 16 k-points) to 16 s (bands at 56 k-points) on 16 vCPUs (Intel Xeon), summing to 45 s.", "r²SCAN single point with band energies (30 atoms, 24 k-points, bands at 6 k-points): 13 s on 4 vCPUs (Intel Xeon).", "Together these used 97 vCPU-minutes."]}}